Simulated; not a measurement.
{"what": "The passage of one Ca atom through monolayer 1H-WS₂ with one W vacancy.", "series": ["Metals through monolayer 1H-WS₂ with one W vacancy (the metal changes)", "Ca through openings in monolayer 1H-WS₂ (the opening changes)", "Ca through sheets with one metal vacancy (the sheet changes)"], "method": "Plane-wave PAW DFT in our DFT code, with a smooth cutoff about 330 eV, Gaussian smearing of 0.01 eV, a dipole correction and a search for lower electronic states at each minimum and top. Structures, and every value that names no other method, are from r²SCAN+rVV10 on Γ alone, at its own lattice constant. The values of HSE06+rVV10, rev-vdW-DF2, RPBE are single points at those structures, and not their own minima or saddles. HSE06's rVV10 has our DFT code's own fitted damping. RPBE has no dispersion. Each value under energies includes the change that r²SCAN+rVV10 gave on a Γ-centred 3×3 k-mesh. The periodic cell is neutral, with one guest, and the sheet free-standing, with no substrate, metal film or field. Energies are static, with no zero-point or thermal terms, and with collinear spin and no spin–orbit coupling.", "search": "The learned potential PET-MAD-S 1.6 proposed the structures: it dropped the atom on up to ten spots of each face (or of one, where they're alike) and put it at 16 random places in the sheet, all within 2.4 Å of the defect's middle, and relaxed 3 ways through, of which 1 had its minima relaxed in DFT. The minima and tops given here were then relaxed in r²SCAN+rVV10, with every atom free and the cell fixed, the tops by a climbing elastic band. The atom was also dropped into the widest channel in r²SCAN+rVV10 itself. The path is the lowest over all those hops, which may be joined through copies by symmetry. Hops that looked far lower than the highest weren't climbed. No path was tried on which the atom stays behind in place of one of the sheet's, so a lower route may exist.", "lab_check": "The barriers are unchecked, as we found no measured one for a metal's passage through a known opening. Against related measurements, mostly on supported sheets or bulk crystals, r²SCAN+rVV10 missed two of our marks. Taking a top under the free atom's energy plus 0.3 eV as passable, it gave 4 of 5 reported outcomes (3 of them inferred with DFT's help), but not the only one that was blocked, Au at bilayer silica. For K on graphene it gave a binding 46% (0.46 eV) stronger, and a height just over 7% lower, than those on graphite, against marks of 25% and 7%. It met our marks on 6 bond lengths in graphene's holes (1.2% off on average; 4 are EXAFS fits of N-doped carbon powders) and on adatoms' sites and magnetism (5 of 6 right, but not Co's site).", "known_errors": "The search can miss a lower path or minimum. A second one, with other random starts and twice the effort, moved 5 of 58 random cases' barriers by over 0.1 eV: one down by 0.4 eV (53%), and four up by 8 to 14%. Another learned potential led DFT to a barrier over 0.1 eV lower in 2 of 27 (by 4 to 5%), and to such a deeper minimum in 1 of 28 (by 7% of its binding). Cells about twice as large moved 10 barriers by 0.05 eV on average (1.5% of their mean, but 45% of the smallest), and their binding energies by up to 7%, though the cases that depend most on the k-mesh weren't among them. In 4 cases VASP, on the same structures, differed by up to 0.02 eV in the barrier (at most 8%) and up to 0.13 eV in the binding energy (29% of that one).", "definitions": "A minimum counts if the guest has pulled none of the sheet's atoms from its place and lies within 3.2 Å of the defect's axis, or else only where no other was found. A landing is the lowest such one that an atom dropped from that side relaxed into, which can lie within the sheet, or at which the proposed paths stopped at over 2.1 Å from the middle on that side, if the way from there has the same top. A barrier is the path's top over that landing, so it leaves out the energy to get away again afterwards. The binding energy is the free atom's and the empty sheet's, less that of the deepest minimum that counts, which needn't lie on the path. A height is over the sheet's middle plane, as that lies about the atom. The solid metal is fcc Ca.", "empty_sheet": {"cell": "W26S54", "unstrained_lattice_constant_A": 3.17, "faces_are_alike": true, "widest_straight_channel_radius_to_the_nuclei_A": 1.91, "cell_moment_muB": {"r²SCAN+rVV10": 0.0, "HSE06+rVV10": 0.0, "rev-vdW-DF2": 0.0, "RPBE": 0.0}, "highest_filled_and_lowest_empty_level_from_the_upper_vacuum_eV": {"r²SCAN+rVV10": [-5.85, -5.22], "HSE06+rVV10": [-6.18, -5.13]}, "about": "This is the lowest form that was found from starts near the plain cut. One whose atoms have hopped to other sites could be lower.", "largest_move_as_the_opening_relaxed_A": 0.09}, "free_atom_moment_muB": {"r²SCAN+rVV10": 0.0, "HSE06+rVV10": 0.0, "rev-vdW-DF2": 0.0, "RPBE": 0.0}, "outcome": "A trap lies on the path, out of which the atom has to climb about 2.0 eV in r²SCAN+rVV10, more than the barrier from above. In r²SCAN+rVV10 the opening holds the atom 5.2 eV more tightly than the perfect sheet does, so getting away costs more than passing.", "energies": {"barrier_from_above_eV": {"r²SCAN+rVV10": 0.64, "HSE06+rVV10": 0.43, "rev-vdW-DF2": 0.58, "RPBE": 0.63}, "binding_energy_eV": {"r²SCAN+rVV10": 6.42, "HSE06+rVV10": 6.59, "rev-vdW-DF2": 5.73, "RPBE": 4.9}, "top_over_the_free_atom_eV": {"r²SCAN+rVV10": -4.49, "HSE06+rVV10": -4.64, "rev-vdW-DF2": -3.92, "RPBE": -3.26}, "top_over_the_deepest_minimum_eV": {"r²SCAN+rVV10": 1.94, "HSE06+rVV10": 1.95, "rev-vdW-DF2": 1.82, "RPBE": 1.63}, "deepest_minimum_over_the_solid_metal_eV": {"r²SCAN+rVV10": -4.19}, "top_over_the_solid_metal_eV": {"r²SCAN+rVV10": -2.25}, "deepest_minimum_over_an_adatom_on_the_perfect_sheet_eV": {"r²SCAN+rVV10": -5.21, "HSE06+rVV10": -5.63, "rev-vdW-DF2": -4.87, "RPBE": -4.64}, "top_over_an_adatom_on_the_perfect_sheet_eV": {"r²SCAN+rVV10": -3.27, "HSE06+rVV10": -3.68, "rev-vdW-DF2": -3.05, "RPBE": -3.01}}, "agreement": {"barrier_from_above": "The 4 functionals span 0.21 eV (33% of r²SCAN+rVV10's value), and agree on the sign.", "binding_energy": "The 4 functionals span 1.69 eV (26% of r²SCAN+rVV10's value), and agree on the sign.", "top_over_the_free_atom": "The 4 functionals span 1.38 eV (31% of r²SCAN+rVV10's value), and agree on the sign."}, "landing_from_above": {"height_A": 3.06, "nearest_neighbours_A": {"S": [2.56, 2.56, 2.56]}, "guest_hirshfeld_moment_muB": 0.0, "guest_bader_charge_e": 1.51, "largest_move_of_a_sheet_atom_A": 0.31, "cell_moment_muB": {"r²SCAN+rVV10": 0.0, "HSE06+rVV10": 0.0, "rev-vdW-DF2": 0.0, "RPBE": 0.0}, "highest_filled_and_lowest_empty_level_from_the_upper_vacuum_eV": {"r²SCAN+rVV10": [-4.51, -4.13], "HSE06+rVV10": [-4.76, -3.99]}}, "deepest_minimum": {"height_A": -0.01, "nearest_neighbours_A": {"S": [2.62, 2.62, 2.62, 2.62, 2.62, 2.62], "W": [3.29, 3.29, 3.29, 3.29, 3.29, 3.29]}, "guest_hirshfeld_moment_muB": 0.1, "guest_bader_charge_e": 1.34, "largest_move_of_a_sheet_atom_A": 0.18, "cell_moment_muB": {"r²SCAN+rVV10": 2.0, "HSE06+rVV10": 2.0, "rev-vdW-DF2": 2.0, "RPBE": 2.0}, "highest_filled_and_lowest_empty_level_from_the_upper_vacuum_eV": {"r²SCAN+rVV10": [-5.73, -5.35], "HSE06+rVV10": [-5.95, -5.23]}}, "top_of_the_path": {"height_A": 1.97, "nearest_neighbours_A": {"S": [2.47, 2.48, 2.48]}, "guest_hirshfeld_moment_muB": 0.0, "guest_bader_charge_e": 1.48, "largest_move_of_a_sheet_atom_A": 0.79, "cell_moment_muB": {"r²SCAN+rVV10": 0.0, "HSE06+rVV10": 0.0, "rev-vdW-DF2": 0.0, "RPBE": 0.0}, "highest_filled_and_lowest_empty_level_from_the_upper_vacuum_eV": {"r²SCAN+rVV10": [-5.07, -4.7], "HSE06+rVV10": [-5.32, -4.56]}, "energy_of_bending_the_sheet_alone_eV": 1.85}, "path": {"about": "From above to below, in r²SCAN+rVV10, without the finer mesh. Energies count from the landing from above, and the images' include the smearing's entropy.", "steps": [{"minimum_eV": 0.0, "height_A": 3.06, "nearest_neighbours_A": {"S": [2.56, 2.56, 2.56]}}, {"hop": "climbed", "top_eV": 0.64, "images_height_A": [3.06, 1.97, 1.22, 0.59, 0.25, -0.01], "images_eV": [0.0, 0.64, 0.08, -0.88, -1.24, -1.33], "images_cell_moment_muB": [0.0, 0.0, 0.0, 2.0, 2.0, 2.0]}, {"minimum_eV": -1.33, "height_A": -0.01, "nearest_neighbours_A": {"S": [2.62, 2.62, 2.62, 2.62, 2.62, 2.62], "W": [3.29, 3.29, 3.29, 3.29, 3.29, 3.29]}}, {"hop": "a copy of another by symmetry", "top_eV": 0.64, "images_height_A": [0.01, -0.25, -0.59, -1.22, -1.97, -3.06], "images_eV": [-1.33, -1.24, -0.88, 0.08, 0.64, 0.0], "images_cell_moment_muB": [2.0, 2.0, 2.0, 0.0, 0.0, 0.0]}, {"minimum_eV": 0.0, "height_A": -3.06, "nearest_neighbours_A": {"S": [2.56, 2.56, 2.56]}}], "crosses_this_far_from_the_axis_A": 0.0}, "structures": {"about": "Cartesian positions in Å, from r²SCAN+rVV10, of the guest and of 24 of the sheet's atoms about its way.", "cell": [[14.265, 8.236, 0.0], [-14.265, 8.236, 0.0], [0.0, 0.0, 17.0]], "empty": ["W 3.18 -0.07 0.00", "S 4.80 -0.94 -1.56", "S -3.12 1.80 1.54", "S -3.12 1.80 -1.54", "S 1.66 -0.96 1.56", "S 1.66 -0.96 -1.56", "W -1.53 2.79 0.00", "S 0.00 1.92 1.56", "S 0.00 1.91 -1.56", "S -1.59 4.62 1.56", "S -1.59 4.62 -1.56", "W 1.53 2.79 0.00", "S 3.12 1.80 1.54", "S 3.12 1.80 -1.54", "S 1.59 4.62 1.56", "S 1.59 4.62 -1.56", "W -1.65 -2.72 0.00", "S 0.00 -3.61 1.54", "S 0.00 -3.61 -1.54", "W 1.65 -2.72 0.00", "S -4.80 -0.94 1.56", "W -3.18 -0.07 0.00", "S -1.66 -0.96 1.56", "S -1.66 -0.96 -1.56"], "landing_from_above": ["Ca 0.00 -0.05 3.15", "W 3.24 -0.01 0.03", "S 4.78 -0.92 -1.57", "S -3.19 1.83 1.59", "S -3.13 1.82 -1.52", "S 1.82 -1.04 1.65", "S 1.64 -0.95 -1.45", "W -1.58 2.79 0.07", "S 0.00 2.09 1.76", "S 0.00 1.74 -1.30", "S -1.61 4.66 1.59", "S -1.58 4.57 -1.54", "W 1.58 2.79 0.07", "S 3.19 1.83 1.59", "S 3.13 1.82 -1.52", "S 1.61 4.66 1.59", "S 1.58 4.57 -1.54", "W -1.70 -2.75 -0.02", "S 0.00 -3.59 1.51", "S 0.00 -3.58 -1.55", "W 1.70 -2.75 -0.02", "S -4.85 -0.94 1.56", "W -3.24 -0.01 0.03", "S -1.82 -1.04 1.65", "S -1.64 -0.95 -1.45"], "deepest_minimum": ["Ca 0.00 0.00 -0.01", "W 3.29 -0.08 0.00", "S 4.86 -0.96 -1.58", "S -3.13 1.81 1.53", "S -3.14 1.81 -1.54", "S 1.80 -1.04 1.59", "S 1.81 -1.04 -1.60", "W -1.58 2.89 0.00", "S 0.00 2.08 1.59", "S 0.00 2.08 -1.60", "S -1.60 4.68 1.57", "S -1.60 4.69 -1.58", "W 1.58 2.89 0.00", "S 3.13 1.81 1.53", "S 3.14 1.81 -1.54", "S 1.60 4.68 1.57", "S 1.60 4.69 -1.58", "W -1.71 -2.81 0.00", "S 0.00 -3.62 1.53", "S 0.00 -3.62 -1.53", "W 1.71 -2.81 0.00", "S -4.85 -0.96 1.57", "W -3.29 -0.08 0.00", "S -1.80 -1.04 1.59", "S -1.81 -1.04 -1.60"], "top_of_the_path": ["Ca 0.00 0.07 2.23", "W 3.29 -0.03 0.12", "S 4.76 -0.91 -1.57", "S -3.24 1.83 1.67", "S -3.07 1.80 -1.42", "S 2.08 -1.22 1.81", "S 1.63 -0.95 -1.34", "W -1.59 2.85 0.23", "S 0.00 2.53 2.06", "S 0.00 1.64 -0.94", "S -1.65 4.79 1.62", "S -1.56 4.53 -1.49", "W 1.59 2.85 0.23", "S 3.24 1.83 1.67", "S 3.07 1.80 -1.42", "S 1.65 4.79 1.62", "S 1.56 4.53 -1.49", "W -1.75 -2.79 0.01", "S 0.00 -3.60 1.52", "S 0.00 -3.55 -1.53", "W 1.75 -2.79 0.01", "S -4.94 -0.97 1.55", "W -3.29 -0.03 0.12", "S -2.08 -1.22 1.81", "S -1.63 -0.95 -1.33"]}, "run_times": ["relaxation with r²SCAN+rVV10 in our DFT code (3 atoms): 5 s on 8 vCPUs (AMD EPYC).", "starting structures, relaxed by the learned potential PET-MAD-S 1.6 (80 atoms): 46 s on 4 vCPUs (AMD EPYC).", "r²SCAN+rVV10 relaxations in our DFT code, with searches for lower electronic states, 26 runs (80 to 81 atoms): 65 to 281 s each on 16 vCPUs (AMD EPYC, Intel Xeon).", "a search for resting places and paths, by the learned potential PET-MAD-S 1.6 (81 atoms): 442 s on 8 vCPUs (Intel Xeon).", "r²SCAN+rVV10 climbing elastic band in our DFT code, with a search for lower electronic states at its top (81 atoms): 3,345 s on 16 vCPUs (Intel Xeon).", "single points in our DFT code, with searches for lower electronic states, by r²SCAN+rVV10, rev-vdW-DF2, RPBE, 5 runs (1 to 81 atoms): 56 to 1,203 s each on 16 vCPUs (AMD EPYC, AMD EPYC 9755, Intel Xeon).", "HSE06+rVV10 single point in our DFT code, started from r²SCAN+rVV10's, with searches for lower electronic states, 3 runs (81 atoms): 42 to 46 s each on one H100.", "single points in our DFT code, with searches for lower electronic states, by r²SCAN+rVV10 (80 atoms): 176 s on 16 vCPUs (Intel Xeon).", "HSE06+rVV10 single point in our DFT code, started from r²SCAN+rVV10's, with searches for lower electronic states, 2 runs (1 to 80 atoms): 23 to 31 s each on one H200.", "r²SCAN+rVV10 relaxation of the solid metal in our DFT code (1 atoms): 32 s on 8 vCPUs (AMD EPYC)."]}